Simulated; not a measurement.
{"formula": "Cs2GeSe3", "space_group": "C2/m", "property": "band gap", "method": {"name": "HSE06, without phonons or spin–orbit coupling, but for the values that name the coupling", "program": "dft", "known_error": "In our tests on 150 semiconductors to which it gave 1 to 4 eV, HSE06 missed the measured gap by 0.3 eV on average, and was up to about 1 eV too narrow in ionic ones."}, "notes": ["Coordinates of k are in the reciprocal axes of the conventional cell."], "caution": "The crystal's structure or ground state is in some doubt; see the notes after the results.", "values": {"band_gap_eV": 2.67, "gap_type": "indirect", "valence_top_at": "Γ", "conduction_bottom_at": "zone-boundary point k = (1, 0, −0.5)", "least_direct_gap_eV": 2.79, "least_direct_gap_at": "zone-boundary point k = (1, 0, −0.5)", "band_gap_with_spin_orbit_eV": 2.66}, "structure": {"cell": {"a": 14.064, "b": 7.387, "c": 10.24, "beta": 123.51}, "sites": [["Cs", "4i", 0.0847, 0, 0.3615], ["Cs", "4i", 0.2992, 0, 0.1783], ["Ge", "4i", 0.3844, 0, 0.8168], ["Se", "4g", 0, 0.2584, 0], ["Se", "4i", 0.2052, 0, 0.7722], ["Se", "4i", 0.3941, 0, 0.6]], "relaxed_in": "r²SCAN+rVV10", "starting_structure": "a calculated one from the Open Quantum Materials Database"}, "ground_state": {"method": "r²SCAN+rVV10", "program": "dft", "energy_above_hull_meV_per_atom": 0, "band_gap_eV": 2.04, "magnetic_order": "none"}, "notes_on_the_results": {"notes": ["The gap with spin–orbit coupling is HSE06's, less the 0.01 eV that the coupling takes from the gap in r²SCAN on this structure.", "The remaining notes are on the crystal's structure and ground state.", "The crystal's relaxation began in space group P-1 with 12 atoms in the primitive cell, and ended within 0.03 Å of the higher symmetry of space group C2/m.", "Learned potentials relaxed some other structures of this formula and put them higher, and DFT didn't calculate them, so one may still be lower."]}, "run_times": {"this_property": ["HSE06 single point with band energies (12 atoms, 3×3×3 k-mesh, bands at 8 k-points): 30 s on 32 vCPUs (Intel Xeon).", "r²SCAN single point (12 atoms, 3×3×3 k-mesh): 7 s on 4 vCPUs (AMD EPYC).", "r²SCAN single point (12 atoms, 100 k-points): 13 s on 16 vCPUs (Intel Xeon).", "r²SCAN single point with band energies, 2 runs (12 atoms, 3×3×3 k-mesh): 11 s (bands at 30 k-points) and 16 s (bands at 120 k-points) on 16 vCPUs (Intel Xeon).", "r²SCAN single point with band energies (12 atoms, 3×3×3 k-mesh, bands at 15 k-points): 9 s on 4 vCPUs (AMD EPYC).", "r²SCAN+SOC single point with band energies (12 atoms, 3×3×3 k-mesh, with a search for the band edges over many further k-points): 12 s on 16 vCPUs (AMD EPYC).", "Together these used 31 vCPU-minutes.", "Of these, the runs added for a study of the band edges with spin–orbit coupling (methods run: r²SCAN, r²SCAN+SOC) used 15 vCPU-minutes.", "A calculation may also rest on runs that weren't added for it."]}}